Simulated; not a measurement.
{"formula": "AgF2", "space_group": "Pbca", "property": "lattice thermal conductivity", "of": {"temperature_K": 600}, "method": {"name": "the phonons' Boltzmann equation with three-phonon, four-phonon and isotope scattering but none by spins, and wave-like tunnelling between branches, on forces from r²SCAN", "program": "The DFT code, phono3py 4.13 and FourPhonon 1.3, with our own scripts for the force constants", "known_error": "In our tests near 300 K, some in PBEsol, crystals that were too anharmonic for this method or had imaginary modes came out at 0.3 to 4 times the measured value."}, "notes": ["The forces are those of the antiferromagnetic state that was calculated, at 0 K. Heat that the spins carry is left out, and so is their scattering of phonons. That scattering would lower the lattice's part, above all where the spins are disordered. In our test at 300 K, MnF₂, MnO and MnTe, and NiO and Fe₂O₃ with a U, came out at 0.7 to 1.4 times their measured conductivities, but Cr₂O₃ at 3.4 times.", "Wavevectors q are in the reciprocal axes of the conventional cell.", "The remaining notes are on the crystal's structure and ground state.", "r²SCAN can choose the wrong magnetic order, or give one to a crystal that really has none."], "caution": "Some of these results are doubtful; see the notes after them.", "structure": {"cell": {"a": 5.145, "b": 5.622, "c": 5.782}, "sites": [["Ag", "4a", 0, 0, 0], ["F", "8c", 0.1872, 0.1978, 0.37]], "relaxed_in": "r²SCAN", "starting_structure": "a measured one from the Crystallography Open Database"}, "values": {"conductivity_W_per_m_K": null}, "ground_state": {"method": "r²SCAN", "program": "dft", "energy_above_hull_meV_per_atom": 0, "magnetic_order": "antiferromagnetic"}, "notes_on_the_results": {"notes": ["The conductivity isn't settled, since in displacements as large as thermal motion's at 600 K the cubic forces are 35.1% of the harmonic ones, and we trust force constants of the lattice at rest only up to 30%. The fitted force constants give no imaginary phonon.", "Its phonons' widths are on average 10.0% of their frequencies, where we trust this perturbation theory only up to 8%. The solution itself came to 1.64 W/(m K), as a mean over directions. That and the figures below may be far off, and count as no values. In our tests, crystals that were too anharmonic mostly came out at 0.4 to 0.9 times their measured conductivities, but CuI at 4 times. The force constants were fitted to the forces in 118 randomly displaced supercells, with Born charges found by perturbation theory with PBEsol+U, on the crystal as relaxed in that, with a U of 5 eV on Ag.", "By direction, the solution came to 1.92 W/(m K) along a, 2.29 along b and 0.71 along c.", "The heat capacity is 2.89 MJ/(m³ K). In displacements as large as classical thermal motion's, the cubic forces are 35% of the harmonic ones. The strongest bonds set that figure, which says little of a loosely held atom. Over all the modes, most of which carry little heat, the phonons' widths are on average 10.0% of their frequencies. Four-phonon collisions make 25% of the scattering of those that carry the heat.", "Half of the heat is carried by phonons below 59 cm⁻¹, and nine tenths below 360, in a spectrum that reaches 500. Half is carried by free paths of over 2.8 nm, in modes that hold 4.1% of the heat capacity. Half is carried by phonons that are faster than 1.9 km/s, and half by those that live longer than 1.5 ps. These medians follow whichever modes still carry the heat, so more scattering can raise them. Those figures are of the mean over directions. In the worst one, half of the heat is carried by modes that hold 0.84% of the heat capacity, and the carriers' velocities have a median component that way of 1.2 km/s, and their lifetimes a median of 2.1 ps. In the best, those are 3.3%, 1.6 km/s and 1.3 ps.", "By frequency, in steps of 50 cm⁻¹ from zero, the shares of the heat are 39, 32, 9, 3, 1, 4, 1, 5 and 5%, with 1% above 450. By branch, counted from the lowest at each wavevector, the first 6 carry 20, 24, 9, 8, 3 and 2%, and the other 30 together 34%.", "These are the 8 modes with the largest shares of the heat on this mesh of 729 wavevectors, each with its number of equivalent wavevectors, its frequency, speed and lifetime, and their joint share: branch 2 at q = (1/9, 1/9, 0), ×4, 18 cm⁻¹, 1.9 km/s, 27 ps, 1.8%; branch 2 at q = (1/9, 1/9, 1/9), ×8, 24 cm⁻¹, 2.1 km/s, 9.9 ps, 1.4%; branch 2 at q = (1/9, 2/9, 1/9), ×8, 35 cm⁻¹, 2.6 km/s, 6.1 ps, 1.1%; branch 2 at q = (0, 1/9, 0), ×2, 19 cm⁻¹, 2.8 km/s, 13 ps, 1.1%; branch 1 at q = (0, 1/9, 1/9), ×4, 18 cm⁻¹, 2.0 km/s, 16 ps, 1.1%; branch 2 at q = (0, 1/9, 1/9), ×4, 23 cm⁻¹, 2.6 km/s, 8.8 ps, 1.1%; branch 3 at q = (0, 1/9, 0), ×2, 28 cm⁻¹, 4.3 km/s, 5.5 ps, 1.1%; branch 3 at q = (1/9, 0, 0), ×2, 26 cm⁻¹, 3.7 km/s, 6.5 ps, 1.0%. The modes nearest Γ also stand for the longer waves that the mesh misses, so their shares, and those of the lowest frequencies, depend on the mesh. The four-phonon rates are sampled at random, so the lifetime and share of a mode that is scattered mostly that way can be far off.", "It would be 30% higher without four-phonon scattering, the same with one isotope of each element, and 4% lower by relaxation times, which treat every collision as resisting the flow. Tunnelling between modes gives 25% of it, or 0.41 W/(m K), which is left out of the shares of the heat above. Our own correction for the longest sound waves, which phono3py's mesh samples poorly, gives 5% of the conductivity. In grains of 100 nm, whose walls scatter every phonon, it is 1.55 W/(m K), or 95% as much. Of the heat in those grains, tunnelling aside, half is carried below 63 cm⁻¹ and nine tenths below 369, and the lowest three branches carry 50%. With the bulk crystal's tunnelling, the conductivity within such a grain is 1.82 W/(m K) along a, 2.19 along b and 0.66 along c. Tunnelling isn't calculated again for the mean values without four-phonon scattering, with one isotope of each element and in grains, but is held at 0.41 W/(m K).", "By the fitted force constants, the lowest optical mode at Γ is 32 cm⁻¹, moving the atoms mostly along b, with 68% of its kinetic energy on Ag and 32% on F; and the lowest mode of the waves that double the cell, at q = (0, 0, 1/2), is 31 cm⁻¹, moving the atoms mostly along b, with 73% of its kinetic energy on Ag and 27% on F. Under 40 cm⁻¹ the fit can be off by tens of cm⁻¹, and can hide a weak instability.", "At 600 K its phonons are strongly damped. Heat then also shifts their frequencies, which is left out, and can change the value by a third or more.", "A separate calculation of its harmonic spectrum, by frozen waves, found no imaginary mode at its own wavevectors.", "The remaining notes are on the crystal's structure and ground state.", "Without a U, the gap in r²SCAN of a compound with moments on an open d shell can be several times too narrow."]}, "run_times": {"this_property": ["Drawing of randomly displaced supercells: 2 s on 4 vCPUs (AMD EPYC).", "r²SCAN single point, 122 runs (spin-polarised): from 12 s (48 atoms, 2×2×2 k-mesh) to 45 s (60 atoms, 9 k-points) on 16 vCPUs, summing to 52 min.", "PBEsol+U single point, 4 runs (12 atoms, spin-polarised): from 8 s to 10 s (both of those: 54 k-points) on 4 vCPUs (AMD EPYC), summing to 34 s.", "PBEsol+U search for the lowest filling of the orbitals, 2 runs (12 atoms, 3×3×3 k-mesh, spin-polarised, light settings): 4 to 9 s each on 4 vCPUs (AMD EPYC).", "PBEsol+U relaxation (12 atoms, 54 k-points, spin-polarised, 7 steps): 22 s on 4 vCPUs (AMD EPYC).", "PBEsol+U relaxation (12 atoms, 240 k-points, spin-polarised, 2 steps): 11 s on 16 vCPUs (AMD EPYC).", "PBEsol+U single point with band energies, 3 runs (12 atoms, 240 k-points, spin-polarised): from 11 s (bands at 81 k-points) to 13 s (bands at 132 k-points) on 16 vCPUs, summing to 36 s.", "PBEsol+U DFPT permittivity and Born charges with their ground state (12 atoms, 128 k-points, 128-point k-mesh for the field's response in a reduced basis, spin-polarised): 2.8 min on 16 vCPUs (AMD EPYC).", "phono3py and FourPhonon, phonon Boltzmann transport with three-phonon scattering and randomly sampled four-phonon processes, after a fit of force constants to given forces (12 atoms, 729 three-phonon q-points): 4.3 min on 16 vCPUs (Intel Xeon).", "Together these used 16 vCPU-hours."]}}